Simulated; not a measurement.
{"material": "amorphous Ta₄₈Hf₂₆La₁₅Nb₁₁ oxide", "nominal_atomic_percent": {"Hf": 8.07, "La": 4.66, "Nb": 3.42, "O": 68.94, "Ta": 14.91}, "how_its_cells_were_made": "The learned potential PET-MAD-S 1.6 cooled 6 melts of about 100 atoms (starting temperature 4400 to 4500 K) at 97 to 99 K/ps, with its pressure corrected to DFT's, to 45% of their starting temperature, and then to 300 K in a few ps. VASP, in r²SCAN+rVV10 without spin, then relaxed each glass's atoms and volume at 0 K. Springs kept the hot anions from pairing. So fast a quench leaves more disorder than a real glass has, and the composition may really crystallise or unmix.", "cell": "Number 6 of 6. One cell's values scatter about the glass's.", "atoms_in_the_cell": {"Hf": 8, "La": 5, "Nb": 4, "O": 71, "Ta": 15}, "structure": {"method": "A learned potential's quench, last relaxed in r²SCAN+rVV10 by our DFT code.", "cubic_cell_side_angstrom": 11.179, "positions_angstrom": {"Hf": [[10.39, 9.57, 3.63], [2.33, 1.16, 8.53], [6.59, 5.34, 2.71], [11.16, 8.06, 6.45], [2.86, 8.85, 7.97], [1.5, 3.84, 0.47], [2.48, 5.87, 6.68], [11.17, 5.97, 9.85]], "La": [[5.14, 0.04, 6.19], [4.13, 6.69, 10.97], [7.75, 8.18, 0.74], [10.45, 5.9, 3.67], [4.15, 1.73, 2.83]], "Nb": [[4.89, 7.92, 4.77], [8.83, 4.79, 0.29], [7.15, 2.33, 11.15], [5.53, 7.01, 7.75]], "O": [[1.25, 4.13, 6.72], [7.25, 9.83, 2.2], [6.02, 0.66, 3.83], [10.09, 6.29, 6.06], [7.03, 3.82, 1.2], [3.75, 0.65, 9.97], [3.69, 9.14, 9.88], [5.44, 1.61, 0.57], [8.29, 1.96, 3.92], [8.61, 5.71, 1.94], [5.83, 5.02, 7.83], [6.94, 7.27, 6.54], [3.47, 1.23, 5.0], [6.4, 10.29, 10.53], [4.36, 6.5, 5.84], [0.48, 0.43, 8.76], [10.54, 4.33, 8.84], [8.59, 10.26, 4.51], [6.15, 6.46, 1.13], [4.81, 8.85, 1.11], [7.93, 1.33, 9.61], [6.4, 7.1, 3.94], [9.17, 2.8, 0.34], [0.7, 9.13, 8.16], [3.54, 10.87, 1.52], [0.15, 8.01, 4.48], [2.27, 2.79, 9.88], [6.79, 10.54, 7.74], [9.06, 6.26, 10.4], [10.02, 0.18, 10.82], [1.14, 1.56, 6.66], [7.91, 1.06, 1.33], [4.84, 4.43, 3.15], [6.8, 2.5, 6.54], [10.19, 3.83, 5.24], [1.34, 9.5, 2.62], [1.7, 5.86, 4.72], [9.2, 8.66, 6.49], [8.56, 4.18, 7.23], [3.89, 9.55, 4.15], [8.91, 9.23, 9.99], [0.45, 2.22, 1.18], [4.5, 4.46, 10.53], [11.14, 7.95, 10.36], [3.54, 6.76, 8.34], [9.49, 1.63, 6.38], [6.25, 9.38, 5.07], [10.08, 9.11, 1.66], [2.08, 7.88, 6.38], [4.67, 8.7, 6.95], [1.0, 10.06, 10.98], [7.7, 4.58, 4.34], [3.57, 2.29, 7.4], [6.03, 7.45, 9.41], [0.56, 6.35, 7.83], [3.09, 10.75, 7.54], [9.55, 10.71, 8.16], [2.47, 7.91, 1.04], [2.33, 3.22, 3.87], [3.75, 7.21, 3.28], [2.18, 5.02, 2.0], [5.78, 2.51, 9.37], [8.95, 7.87, 3.72], [10.76, 4.66, 0.33], [11.11, 10.32, 5.61], [9.97, 0.31, 2.75], [7.71, 3.98, 9.93], [3.2, 2.8, 1.04], [3.54, 4.32, 5.71], [1.79, 5.5, 10.47], [0.12, 6.76, 1.71]], "Ta": [[10.85, 9.89, 9.69], [10.05, 1.26, 1.1], [4.12, 2.68, 10.55], [4.56, 10.34, 11.03], [10.73, 0.44, 6.9], [7.84, 10.69, 9.18], [7.9, 8.39, 5.2], [3.24, 9.1, 2.4], [6.91, 3.59, 8.15], [8.34, 3.12, 5.33], [3.03, 5.04, 3.64], [7.68, 0.17, 3.14], [0.57, 8.39, 1.03], [10.57, 4.7, 7.0], [2.55, 2.68, 5.81]]}}, "density": {"method": "The volume that VASP's r²SCAN+rVV10 gave after the learned potential's quench.", "known_error": "It was 4% from the measured density (root mean square) in 45 oxide glasses and dense films.", "g_per_cm3": 7.54}, "thermal_conductivity": {"method": "Calculated by the harmonic theory of Allen and Feldman, in r²SCAN+rVV10 without spin, by our plane-wave PAW DFT code. That relaxed the cell's atoms again at its volume, to 0.003 eV/Å, and found its force constants by perturbation theory, at 500 eV and Γ. They were interpolated to 4×4×4 wavevectors, with the long-ranged forces of the Born charges. A mode's diffusivity sums its couplings to the others by the heat flux, and we gave that sum's delta function a Gaussian's standard deviation of 1.1 meV, which is four spacings of the lower half of the modes. The modes have Bose–Einstein statistics, and the structure is frozen at every temperature. Anharmonicity, the long free paths of sound waves, any electrons' heat and a film's interfaces are left out.", "known_error": "It usually reads low, and it failed its check on films. For about 55 bulk oxide glasses at room temperature, it gave a median 0.8 of the measured value, and 0.65 to 1.1 for eight in ten. About a quarter of those were measured as diffusivities, which we multiplied by our own heat capacities. For 19 oxide and nitride films the median was 0.8 too, but that range was 0.5 to 1.6, and it predicted the changes between one laboratory's films no better than assuming none. In–Zn and In–Ga–Zn oxides read 0.45 to 0.75, and no oxide of Hf or Zr could be checked. Other temperatures are nearly unchecked, and the cold values can be much lower still, as Si₃N₄'s was at 100 K.", "cautions": ["Some of these results are doubtful; see the notes after them."], "at_300_k_w_per_m_k": 0.714, "along_x_y_and_z_at_300_k_w_per_m_k": [0.722, 0.713, 0.707], "by_temperature_w_per_m_k": {"100 K": 0.363, "150 K": 0.491, "200 K": 0.588, "250 K": 0.66, "300 K": 0.714, "400 K": 0.784, "500 K": 0.824, "600 K": 0.848}, "notes_on_the_results": {"cautions": ["In this cell, some interpolated modes away from Γ are imaginary, and are left out."]}}, "dielectric_response": {"method": "Perturbation theory in r²SCAN+rVV10 by our DFT code, on a shifted 2×2×2 mesh, with the ions' part from the harmonic modes at Γ. One soft mode can dominate that part in a cell.", "known_error": "These weren't themselves checked against measurements. In 356 oxide cells both constants were a median 2% above those of a method in VASP, whose static constant erred by about 25% against measured oxides. That one was 1.6 to 1.8 times too high for five of nine films with much La or Zr, and only 0.4 to 0.6 of the four highest measured constants, those of Nb₂O₅, SrTa₂O₆, LaLuO₃ and a bismuth borate.", "electronic_dielectric_constant": 4.34, "static_dielectric_constant": 23.0, "mean_born_charges_e": {"Hf": 5.24, "La": 4.57, "Nb": 5.62, "O": -2.45, "Ta": 5.81}}, "run_times": ["r²SCAN+rVV10 relaxation, perturbation theory with a field and Allen–Feldman sums in our DFT code (103 atoms): 791 s on 16 vCPUs (AMD EPYC)."]}